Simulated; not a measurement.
{"formula": "K2Mn(SO4)2·2H2O", "space_group": "P-1", "property": "Bader charges", "method": {"name": "r²SCAN+U (U = 1.7 eV on Mn), with Bader's analysis of the density", "program": "our DFT code", "known_error": "In our tests on over 100 crystals, our DFT code's and VASP's mean charges of an element differed by 0.01 e in the median, and by about 0.3 e at most, in perchlorates, where our DFT code's match a calculation with all the electrons."}, "notes": ["Sites are numbered by element in the order of the structure's list, and are given only where an element's atoms differ by 0.05 e or more.", "A Bader charge is not an oxidation state: in a salt it's usually smaller, and in an alloy it also counts how the atoms share the space.", "Our own script averages the atoms' charges, and gives any maximum of the density on a bond between two like atoms of a non-metal or metalloid to those atoms.", "The remaining notes are on the crystal's structure and ground state.", "In our tests on oxides of divalent Mn or Ni, the gap in r²SCAN with a U was mostly too narrow, by up to 1.8 eV.", "r²SCAN+U can choose the wrong magnetic order, or give one to a crystal that really has none."], "structure": {"cell": {"a": 6.543, "b": 7.312, "c": 10.693, "alpha": 72.76, "beta": 74.07, "gamma": 69.93}, "sites": [["K", "2i", 0.2102, 0.249, 0.0994], ["K", "2i", 0.2635, 0.733, 0.43], ["Mn", "2i", 0.2465, 0.0321, 0.7496], ["H", "2i", 0.1616, 0.4315, 0.7173], ["H", "2i", 0.2638, 0.6563, 0.8612], ["H", "2i", 0.3694, 0.6769, 0.7082], ["H", "2i", 0.3659, 0.3355, 0.7923], ["S", "2i", 0.2559, 0.7748, 0.075], ["S", "2i", 0.2679, 0.2274, 0.4138], ["O", "2i", 0.0746, 0.3693, 0.36], ["O", "2i", 0.1113, 0.8752, 0.1846], ["O", "2i", 0.142, 0.6585, 0.0417], ["O", "2i", 0.1903, 0.1068, 0.5468], ["O", "2i", 0.235, 0.7271, 0.7721], ["O", "2i", 0.2931, 0.3187, 0.729], ["O", "2i", 0.3087, 0.9327, 0.9558], ["O", "2i", 0.3929, 0.087, 0.323], ["O", "2i", 0.4165, 0.3324, 0.4255], ["O", "2i", 0.4646, 0.6446, 0.1184]], "relaxed_in": "r²SCAN+U (U = 1.7 eV on Mn)", "starting_structure": "a measured one from the Crystallography Open Database"}, "values": {"mean_charges_e": {"K": 0.89, "Mn": 1.63, "H": 0.64, "S": 4.07, "O": -1.41}, "charges_of_unlike_sites_e": {"O1": -1.44, "O2": -1.45, "O3": -1.44, "O4": -1.45, "O5": -1.27, "O6": -1.28, "O7": -1.45, "O8": -1.45, "O9": -1.43, "O10": -1.44}, "mean_basin_volumes_Å3": {"K": 19.2, "Mn": 10.2, "H": 1.7, "S": 3.6, "O": 16.3}}, "ground_state": {"method": "r²SCAN+U", "program": "our DFT code", "energy_above_hull_meV_per_atom": 0, "magnetic_order": "antiferromagnetic"}, "run_times": {"this_property": ["Our DFT code, r²SCAN+U single point with Bader charges (38 atoms, 90 k-points, spin-polarised): 2.2 min on 16 vCPUs (AMD EPYC)."]}}